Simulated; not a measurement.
{"formula": "Sr2AgZrSe5", "space_group": "Cmc2_1", "property": "relaxed structure and formation energy", "method": {"name": "r²SCAN+rVV10", "program": "dft"}, "notes": ["A learned potential took the relaxation's first steps, and DFT finished it. No distortion of lower symmetry was looked for, except any that an order of spins or orbitals brings, so the crystal may be unstable against one.", "The hull is built from a list of measured and predicted phases of these elements, in the same method. Most of those were relaxed by a learned potential and then loosely by DFT, which in a few left the potential's cell as it was.", "In our tests the cohesive energies of 22 transition metals missed by 0.4 eV per atom on average, and a compound carries its elements' errors in proportion.", "The states at the Fermi level are averaged over about 0.1 eV.", "A label such as Sr1 counts that element's sites, in the structure's order.", "Our list of phases has no other structure of this formula, so none was compared."], "structure": {"cell": {"a": 4.018, "b": 18.007, "c": 12.721}, "sites": [["Ag", "4a", 0, 0.0542, 0], ["Sr", "4a", 0, 0.3742, 0.1186], ["Sr", "4a", 0, 0.3851, 0.7531], ["Zr", "4a", 0, 0.2985, 0.4229], ["Se", "4a", 0, 0.0049, 0.6795], ["Se", "4a", 0, 0.1505, 0.4326], ["Se", "4a", 0, 0.1981, 0.0715], ["Se", "4a", 0, 0.2101, 0.7787], ["Se", "4a", 0, 0.4492, 0.3806]], "relaxed_in": "r²SCAN+rVV10", "before_relaxation": {"source": "a calculated one from the Alexandria database", "space_group": "Cmc2_1", "cell": {"a": 4.052, "b": 18.31, "c": 12.82}, "sites": [["Ag", "4a", 0, 0.0598, 0], ["Sr", "4a", 0, 0.3753, 0.1174], ["Sr", "4a", 0, 0.3847, 0.7535], ["Zr", "4a", 0, 0.3001, 0.4211], ["Se", "4a", 0, 0.004, 0.6781], ["Se", "4a", 0, 0.1522, 0.4315], ["Se", "4a", 0, 0.1998, 0.0702], ["Se", "4a", 0, 0.2105, 0.7766], ["Se", "4a", 0, 0.4478, 0.3777]]}}, "values": {"formation_energy_eV_per_atom": -1.537, "energy_above_hull_meV_per_atom": 83, "cohesive_energy_eV_per_atom": 4.49, "band_gap_eV": 0.0, "states_at_fermi_level_per_eV_per_atom": 0.39, "unenhanced_sommerfeld_coefficient_mJ_per_K2_per_mol_of_atoms": 0.92, "density_g_per_cm3": 5.55, "volume_Å3_per_atom": 25.57, "magnetic_order": "none", "dimensions_of_bonding": 3, "is_polar": true, "nearest_neighbours_Å": {"Ag–Se": 2.52, "Zr–Se": 2.67, "Sr–Se": 3.06}, "neighbours": {"Ag": "4 Se (3 at 2.52 and 1 at 2.75 Å) and 2 Zr at 3.47 Å [AgSe₄, with angles of 96, 103, 106 and 122°]", "Sr1 and Sr2": "8 Se at 3.06 to 3.60 Å", "Zr": "6 Se at 2.67 to 2.77 Å and 2 Ag at 3.47 Å [ZrSe₆ octahedron, angles 86 to 96°]", "Se1": "1 Ag at 2.52 Å and 4 Sr (2 at 3.06 and 2 at 3.09 Å)", "Se2": "1 Zr at 2.67 Å and 4 Sr (2 at 3.11 and 2 at 3.14 Å)", "Se3": "1 Ag at 2.75 Å, 2 Zr at 2.76 Å and 3 Sr (1 at 3.23 and 2 at 3.41 Å)", "Se4": "2 Zr at 2.73 Å (95° apart) and 3 Sr (1 at 3.17 and 2 at 3.24 Å)", "Se5": "2 Ag at 2.52 Å, 1 Zr at 2.77 Å and 2 Sr at 3.40 and 3.60 Å"}, "shortest_distances_of_other_pairs_Å": {"Ag–Sr": 3.95}, "lowest_mixture_of_other_formulas": [{"formula": "SrSe", "space_group": "Fm-3m", "share_of_atoms": 0.333, "formation_energy_eV_per_atom": -2.388, "structure_is_from": "the Materials Project"}, {"formula": "SrZrSe3", "space_group": "Pnma", "share_of_atoms": 0.278, "formation_energy_eV_per_atom": -1.897, "structure_is_from": "the Materials Project"}, {"formula": "ZrSe3", "space_group": "P2_1/m", "share_of_atoms": 0.222, "formation_energy_eV_per_atom": -1.243, "structure_is_from": "the Materials Project"}, {"formula": "Ag2Se", "space_group": "P2_12_12_1", "share_of_atoms": 0.167, "formation_energy_eV_per_atom": -0.125, "structure_is_from": "the Materials Project"}], "energy_above_that_mixture_meV_per_atom": 83}, "notes_on_the_results": {"notes": ["Through its 4 Se, Ag shares edges with 2 Sr and 2 Zr, and corners with 2 Ag (Ag–Se–Ag 106°) and 7 Sr. Through its 8 Se, Sr1 shares faces with 3 Sr and 1 Zr, edges with 3 Sr and 2 Zr, and corners with 5 Ag, 4 Sr and 2 Zr. Through its 8 Se, Sr2 shares faces with 3 Sr, edges with 2 Ag, 3 Sr and 3 Zr, and corners with 2 Ag, 4 Sr and 3 Zr. Through its 6 Se, Zr shares a face with 1 Sr, edges with 2 Ag, 5 Sr and 2 Zr, and corners with 5 Sr.", "The formation energy is relative to fcc Ag, fcc Sr (ferromagnetic in r²SCAN+rVV10, unlike the real metal; the moments lower that metal by about 8 meV per Sr atom), ω-Zr (lower in r²SCAN+rVV10 than its usual form) and trigonal Se.", "No lower state came from starting with parallel spins."], "on_the_method": {"known_error": "On compounds with a large volume per atom in our tests, it missed measured formation enthalpies by 0.06 eV per atom and volumes by 1.7% on average. Its competing phases and elements may have used any of our builds. Put on one zero, their energies agreed within 0.13 meV per atom in nine of ten, but about one magnetic run in fifty ended in another state."}}, "run_times": {"relaxation_and_ground_state": ["The learned potential PET-MAD, first guess at the structure, which DFT may not use (18 atoms): 8 s on 4 vCPUs (Intel Xeon).", "r²SCAN+rVV10 single point (18 atoms, 20 k-points, spin-polarised): 51 s on 4 vCPUs (Intel Xeon).", "r²SCAN+rVV10 single point, 4 runs (18 atoms): from 7 s (80 k-points, light settings) to 34 s (80 k-points, spin-polarised, light settings) on 16 vCPUs, summing to 88 s.", "r²SCAN+rVV10 relaxation (18 atoms, 80 k-points, 7 steps): 55 s on 16 vCPUs (Intel Xeon).", "r²SCAN+rVV10 single point with band energies (18 atoms, 120 k-points, bands at 118 k-points): 60 s on 16 vCPUs (Intel Xeon).", "Together these used 58 vCPU-minutes."]}}